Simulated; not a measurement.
{"property": "XPS core-level shifts at a defect", "host": "Hf₀.₅Zr₀.₅O₂ in hafnia's polar orthorhombic form, with Hf and Zr in alternate (001) planes", "formula": "HfZrO4", "space_group": "Pc", "defect": "an interstitial H next to an interstitial O", "symbol": "H_i–O_i(-3)", "charge": -3, "series": ["Core-level shifts of the host's atoms around an interstitial guest next to an interstitial O in Hf₀.₅Zr₀.₅O₂ in hafnia's polar orthorhombic form, with Hf and Zr in alternate (001) planes"], "method": "Every value is calculated by DFT, and not measured, in the plane-wave PAW program VASP 6.6.1. The cell has 144 sites, on a lattice from r²SCAN in our DFT code, with one mean-value k-point, a cutoff of 410 eV and the PAW files H, Hf_sv_GW, O and Zr_sv. The start is the lowest state of this charge in an earlier search of many sites, shapes and spins, in r²SCAN and HSE06. Its relaxation is in the meta-GGA r²SCAN, as a closed shell. That state's bonds, charges and core levels are used to choose at most three atoms, within 5.5 Å of the defect. On that structure, r²SCAN, the screened hybrid HSE06 and the GGA PBEsol give each one's binding energy as the difference of two total energies (ΔSCF), without and with a whole core hole. Its electron leaves the cell, the valence electrons relax, and the atoms and the other core electrons are held. The hole has no spin, and there is no spin–orbit coupling. Such an energy holds a constant of the PAW file, so only its shift is given, from a reference in the same supercell. Our own code aligns each cell with the perfect one by its far atoms' core levels, and takes out the potential of a charged defect's images, as Kumagai and Oba's point charges (Phys. Rev. B 89, 195205) in the crystal's calculated static permittivity. Bader charges are from critic2, with the smooth valence density summed in the whole density's basins, so they can differ from all-electron ones. The warm-ups start from neutral atoms' density, which in a charged cell draws a harmless warning from VASP's mixer (BRMIX).", "definitions": "A positive shift is to a higher binding energy. It's that between two peaks of one sample, with one Fermi level, in the limit of few defects. A defect that moves the Fermi level also moves all the peaks together, which isn't counted. A charged defect's own potential is counted, with no screening by free carriers or by a nearby defect of the other sign. The initial-state part is from the Kohn–Sham core level in the ground state, and the screening part is the rest, which is negative where the electrons screen the hole better than at the reference. The final state is the one that an SCF with a closed shell reached, and there are no satellites, widths or intensities. Few atoms lie beside a dilute defect, so a shift doesn't show that its peak could be seen. A small v is a vacancy.", "lab_check": "This method missed its lab check, whose mark was a mean miss of 25%. On 36 shifts of a host's atom with one or two known bonds changed, r²SCAN's mean miss was 0.63 eV, or 56% of the measured shifts' mean size (59% in HSE06 and 52% in PBEsol). Of the 34 that were measured at 0.3 eV or more, it gave 33 the right sign and 1 almost no shift, but it gave the smaller shift of Si–H in silicon the wrong sign. All are lines of O, C, Si, Ge or As, so no metal's line was checked, and none was measured at a lone defect in a bulk crystal. They are of the same bond at a surface, at an interface or in a film, where its strain, screening and charge differ. Our shift was too large in 13 of the 14 where our defect was charged (mostly O–H), and too small in 15 of the 22 where it was neutral. On 6 shifts between two forms of a guest, mostly in heavily doped or implanted samples, r²SCAN's mean miss was 2.55 eV (89%), with every sign right. Most of that miss is from two shifts in SiO₂ between forms of opposite charge, which it made about 2.5 times too large.", "known_error": "In our tests in r²SCAN, a cell about twice as large moved 35 shifts at 16 charged defects by a mean 0.02 eV (1.5% of their mean size) and at most 0.08, and 12 shifts at 6 neutral ones by a mean 0.04 eV (6%) and at most 0.15, at a deep defect in silicon. A cutoff of 600 eV with harder PAW files for the light elements moved 20 shifts by a mean 0.01 eV (0.7%). Like atoms' core levels in the perfect cells differ by up to 0.04 eV, and mostly by under 0.01, so a shift of under 0.1 eV means little. Searching 61 defects again, with three times the random moves, found a lower state at 7 of their 183 stable charges (4%).", "notes": ["H has no core level.", "In our tests on a few gas molecules, this PAW file for Hf, with its frozen core, made Hf 4f shifts from the HfO₂ molecule's line about 0.3 eV (19%) larger than all-electron ΔSCF's in PySCF."], "lines": [{"line": "O 1s", "atom": "O1", "which": "part of the defect itself, on no site of O's own or sharing one", "neighbours_in_r²SCAN": "3 Zr at 2.06 to 2.83 Å, 1 Hf at 2.08 Å and 5 O at 2.31 to 2.61 Å", "Bader_charge_in_r²SCAN_e": -1.25, "against": "the mean line of O's sites in the perfect crystal", "shift_eV": {"r²SCAN": -1.15, "HSE06": -1.18, "PBEsol": -1.06}, "agreement_between_methods": "The three methods agree on the sign. They span 0.12 eV, or 11% of their mean size.", "parts_in_r²SCAN_eV": {"initial_state": -1.05, "screening": -0.1}, "alignment_and_images_included_in_r²SCAN_eV": -0.31, "reference_sites_in_r²SCAN": [{"share": 0.25, "neighbours": "2 Hf at 2.12 to 2.24 Å and 2 Zr at 2.15 to 2.26 Å", "Bader_charge_e": -1.34, "shift_from_the_mean_eV": 0.21}, {"share": 0.25, "neighbours": "2 Hf at 2.13 to 2.25 Å and 2 Zr at 2.13 to 2.26 Å", "Bader_charge_e": -1.34, "shift_from_the_mean_eV": 0.23}, {"share": 0.25, "neighbours": "2 Hf at 2.04 to 2.13 Å and 1 Zr at 2.17 Å", "Bader_charge_e": -1.32, "shift_from_the_mean_eV": -0.22}, {"share": 0.25, "neighbours": "2 Zr at 2.04 to 2.16 Å and 1 Hf at 2.13 Å", "Bader_charge_e": -1.32, "shift_from_the_mean_eV": -0.22}]}, {"line": "Zr 3d", "atom": "Zr3", "which": "the Zr whose bonds the defect changes most, or one of several such, which is on or near a site of its own, 1.9 Å from the nearest part of the defect", "neighbours_in_r²SCAN": "1 H at 1.93 Å and 8 O at 2.06 to 2.76 Å", "Bader_charge_in_r²SCAN_e": 2.56, "against": "the line of Zr in the perfect crystal", "shift_eV": {"r²SCAN": -0.79, "HSE06": -0.84, "PBEsol": -0.78}, "agreement_between_methods": "The three methods agree on the sign. They span 0.06 eV, or 7% of their mean size.", "parts_in_r²SCAN_eV": {"initial_state": -0.55, "screening": -0.24}, "alignment_and_images_included_in_r²SCAN_eV": -0.31, "reference_sites_in_r²SCAN": [{"neighbours": "7 O at 2.04 to 2.26 Å", "Bader_charge_e": 2.67}]}, {"line": "Hf 4f", "atom": "Hf5", "which": "the Hf whose bonds the defect changes most, or one of several such, which is on or near a site of its own, 2.1 Å from the nearest part of the defect", "neighbours_in_r²SCAN": "8 O at 2.07 to 2.35 Å", "Bader_charge_in_r²SCAN_e": 2.62, "against": "the line of Hf in the perfect crystal", "shift_eV": {"r²SCAN": -0.74, "HSE06": -0.79, "PBEsol": -0.71}, "agreement_between_methods": "The three methods agree on the sign. They span 0.08 eV, or 11% of their mean size.", "parts_in_r²SCAN_eV": {"initial_state": -0.69, "screening": -0.05}, "alignment_and_images_included_in_r²SCAN_eV": -0.29, "reference_sites_in_r²SCAN": [{"neighbours": "7 O at 2.04 to 2.25 Å", "Bader_charge_e": 2.66}]}], "structure_in_r²SCAN": {"shape": "One O lies between the sites, with 2 Zr at 2.06 to 2.10 Å, 1 Hf at 2.08 Å, 5 O at 2.31 to 2.61 Å and 1 H at 2.41 Å. One H lies between the sites, with 2 Zr at 1.93 to 2.21 Å, 1 Hf at 2.07 Å and 3 O at 2.10 to 2.23 Å. Those two atoms are 2.41 Å apart. Of the host's other atoms, these have drawn together: Hf–O from 3.28 to 2.23 Å and O–Zr from 3.45 to 2.69 Å.", "largest_force_eV_per_Å": 0.03, "triplet_above_the_closed_shell_at_this_structure_and_k_point_eV": 4.25, "nearest_and_most_shifted_atoms": {"columns": "atom, x, y and z (Å from the defect's middle), Bader charge (e), and initial-state shift (eV; Hf 4f, O 1s and Zr 3d) from its own site in the perfect crystal, or for one of the defect's own atoms from its reference", "rows": ["O1 -0.896 -0.799 -0.063 -1.25 -1.05", "H2 0.897 0.799 0.063 -0.53 –", "Zr3 1.115 -1.064 -0.395 +2.56 -0.55", "Hf4 1.555 1.387 1.938 +2.60 -0.23", "Hf5 -1.039 -1.297 1.957 +2.62 -0.69", "O6 -0.039 2.549 0.740 -1.33 -0.49", "Zr7 -1.200 1.240 -0.484 +2.62 -0.29", "O8 0.891 -0.562 1.825 -1.31 -0.45", "O9 2.351 0.213 -1.525 -1.32 -0.60", "O10 -0.164 0.212 -2.011 -1.29 -0.66", "O11 -1.833 0.586 1.607 -1.31 -0.53", "O12 0.080 -2.838 0.740 -1.32 -0.71", "O13 -2.703 -2.356 0.685 -1.33 -0.36", "O14 0.320 2.582 -1.847 -1.31 -0.61", "O15 3.293 0.381 1.179 -1.33 -0.20", "O16 2.649 2.773 0.675 -1.35 -0.38", "O17 2.660 -2.252 0.621 -1.35 -0.56", "O18 2.964 -2.394 -1.960 -1.30 -0.70"]}, "primitive_cell_Å": ["0.0000 5.0511 0.0000", "-0.0077 0.0000 5.0781", "5.2654 0.0000 -0.0080"], "supercell_matrix": [[-2, 1, -1], [1, -2, -1], [-1, -2, 1]], "nearest_image_Å": 12.5}, "run_times": ["r²SCAN relaxation in VASP, with core levels and a triplet's single point (146 atoms): 933 s on 16 vCPUs (AMD EPYC).", "r²SCAN relaxation of the perfect cell in VASP, with core levels (144 atoms): 748 s on 16 vCPUs (AMD EPYC).", "r²SCAN single point in VASP, and its Bader charges in critic2, 2 runs (144 to 146 atoms): 243 to 261 s each on 16 vCPUs (AMD EPYC).", "r²SCAN single points without a core hole and with each, in VASP, from a semilocal warm-up, 4 runs (144 to 146 atoms): 438 to 1,071 s each on 16 vCPUs (AMD EPYC, Intel Xeon).", "HSE06 single point without a core hole, in VASP, from a semilocal warm-up, 2 runs (144 to 146 atoms): 1,276 to 1,334 s each on 16 vCPUs (AMD EPYC, Intel Xeon).", "HSE06 single point with a core hole, in VASP, from a semilocal warm-up, 9 runs (144 to 146 atoms): 953 to 1,678 s each on 16 vCPUs (AMD EPYC, Intel Xeon).", "PBEsol single points without a core hole and with each, in VASP, from a semilocal warm-up, 4 runs (144 to 146 atoms): 208 to 577 s each on 16 vCPUs (AMD EPYC).", "PBEsol single point without a core hole, in VASP, from a semilocal warm-up (144 atoms): 122 s on 16 vCPUs (AMD EPYC)."]}